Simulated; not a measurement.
{"formula": "Tl3U3ZrS8", "space_group": "R-3m", "property": "Bader charges", "method": {"name": "r²SCAN+rVV10, with Bader's analysis of the density", "program": "our DFT code", "known_error": "In our tests on over 100 crystals, our DFT code's and VASP's mean charges of an element differed by 0.01 e in the median, and by about 0.3 e at most, in perchlorates, where our DFT code's match a calculation with all the electrons."}, "notes": ["A Bader charge is not an oxidation state: in a salt it's usually smaller, and in an alloy it also counts how the atoms share the space.", "Our own script averages the atoms' charges, and gives any maximum of the density on a bond between two like atoms of a non-metal or metalloid to those atoms.", "Electrons between the atoms, as in an electride, count as an atom's unless the density has a maximum there.", "The values leave out spin–orbit coupling.", "The remaining notes are on the crystal's structure and ground state.", "A partly filled 5f shell has several states in r²SCAN, and a calculation can end in one that is up to 0.1 eV per atom above the lowest, with another gap and another ranking of the magnetic orders.", "The ground state's moments on uranium are the spins alone, without the orbital moments that spin–orbit coupling brings. The real moments on uranium, and their order, may be quite different, or they may vanish.", "r²SCAN puts the filled 5f levels of uranium too high and the empty ones too low, which can close a gap, and then makes its magnetic order unreliable.", "r²SCAN+rVV10 can give a metal moments that are too large, or that the real one lacks, and can choose the wrong order."], "caution": "The crystal's structure or ground state is in some doubt; see the notes after the results.", "structure": {"cell": {"a": 7.893, "c": 22.777}, "sites": [["Tl", "9d", 0.5, 0, 0.5], ["U", "9e", 0.5, 0, 0], ["Zr", "3a", 0, 0, 0], ["S", "6c", 0, 0, 0.2638], ["S", "18h", 0.1571, 0.8429, 0.0656]], "relaxed_in": "r²SCAN+rVV10", "starting_structure": "a calculated one from the Alexandria database"}, "values": {"mean_charges_e": {"Tl": 0.63, "U": 1.92, "Zr": 2.08, "S": -1.22}, "mean_basin_volumes_Å3": {"Tl": 30.4, "U": 20.8, "Zr": 13.3, "S": 29.0}}, "ground_state": {"method": "r²SCAN+rVV10", "program": "our DFT code", "energy_above_hull_meV_per_atom": 63, "magnetic_order": "ferromagnetic", "kind_of_order_is_decided_in_this_method": false}, "notes_on_the_results": {"notes": ["The basins leave out 2% of the cell, where the density is under 0.001 electrons per bohr³.", "The remaining notes are on the crystal's structure and ground state.", "The magnetic order is undecided, since the lowest states are too close to rank with confidence.", "The ground state's bands, in r²SCAN+rVV10, touch or overlap only slightly, and that functional can close a real gap.", "Spin–orbit coupling takes the ground state's density of states at the Fermi level from 0.18 to 0.50 per eV per atom."]}, "run_times": {"this_property": ["Our DFT code, r²SCAN+rVV10 single point with Bader charges (15 atoms, 400 k-points, spin-polarised): 3.9 min on 16 vCPUs (Intel Xeon)."]}}